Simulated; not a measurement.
{"formula": "Cu3MoS4", "space_group": "P-43m", "property": "orbital make-up of the electronic states", "method": {"name": "r²SCAN, with Löwdin's projections of the states", "program": "our DFT code", "known_error": "In our tests on 61 crystals, our DFT code and VASP agreed within 0.05 eV on a centre and 1 point on a share nine times in ten, but another choice of orbitals often changes a share by 10 to 60% of itself, and typically moves a centre by 0.1 eV, or by 0.3 for an early metal's d and 0.7 for a metal's p."}, "notes": ["Our DFT code projects the states on free atoms' orbitals, made orthogonal by Löwdin's method, and our own script averages over energy, so counts and shares are approximate.", "A shell's centre is the mean energy of the middle 80% of its filled states, over all its element's atoms, and its marks are the means around their 10% and 90% points. Its count includes its share of the bonds, so a formally empty shell has one too.", "Energies are from the Fermi level, and states are counted down to −12 eV, or −17 for Mo 4d and S 3p. A shell may have gaps between its marks, so its centre is a mean and needn't be a level. Weight in a distant band can pull a mark far out, and the centre too.", "Densities of states are of both spins, and are converged to about 5%, except beside narrow peaks and in dips. Those at the Fermi level are averaged over about 0.1 eV, so beside a steep edge they take in its tail.", "The rest of the states lies in shells that aren't named, such as most elements' outer s, or in no orbital, as between the atoms. Most metals' empty p shells aren't projected on, so their neighbours' counts and shares take in part of that weight.", "The remaining notes are on the crystal's structure and ground state.", "r²SCAN can give a metal moments that are too large, or that the real one lacks, and can choose the wrong order."], "caution": "The crystal's structure or ground state is in some doubt; see the notes after the results.", "values": {"filled_shells": {"Cu 3d": {"electrons_per_atom": 9.7, "centre_eV": -3.52, "lower_mark_eV": -5.4, "upper_mark_eV": -2.3}, "Mo 4d": {"electrons_per_atom": 5.2, "centre_eV": -4.79, "lower_mark_eV": null, "upper_mark_eV": -1.3}, "S 3p": {"electrons_per_atom": 4.6, "centre_eV": -4.97, "lower_mark_eV": -6.8, "upper_mark_eV": -2.1}}, "states_at_the_fermi_level_per_eV_per_atom": 0.67, "mean_states_per_eV_per_atom_in_ranges_from_the_fermi_level": {"−1.5 to 0 eV": 0.099, "−0.3 to 0 eV": 0.41, "0 to 0.3 eV": 0.41, "0 to 1.5 eV": 0.74}, "shares_at_the_fermi_level_percent": {"Mo 4d": 47, "S 3p": 33, "Cu 3d": 16, "the rest": 5}, "states_at_the_fermi_level_per_eV_per_atom_of_its_element": {"Cu 3d": 0.28, "Mo 4d": 2.53, "S 3p": 0.44}}, "structure": {"cell": {"a": 5.452}, "sites": [["Cu", "3c", 0, 0.5, 0.5], ["Mo", "1b", 0.5, 0.5, 0.5], ["S", "4e", 0.2584, 0.2584, 0.2584]], "relaxed_in": "r²SCAN", "starting_structure": "a calculated one, made by putting other elements into a structure from the Materials Project or the Crystallography Open Database and relaxing it with the learned potential PET-OMat"}, "ground_state": {"method": "r²SCAN", "program": "our DFT code", "energy_above_hull_meV_per_atom": 83, "magnetic_order": "ferromagnetic"}, "notes_on_the_results": {"notes": ["Part of Mo 4d lies far down, among the s bands, which pull its lower mark down to −9.4 eV, so that isn't given as a value.", "Within 1.5 eV of the Fermi level the density of states, per eV and atom and averaged over about 0.1 eV, is highest (1.46) at +0.80 eV. It stays above half of that from +0.53 to +1.28 eV. Unaveraged, it is under 0.002, as in a gap or a very light band, from about −1.28 to −0.38 eV.", "The remaining notes are on the crystal's structure and ground state.", "The Mo ions lie on a symmetry axis and, by a rough count from the net moment, may have their d level partly filled. Uniform strains that split it led to no clearly lower state, but no run started from a Jahn–Teller distortion that alternates from ion to ion. So r²SCAN could have missed a gap that needs such a distortion, or an order of the orbitals or charges."]}, "run_times": {"this_property": ["Our DFT code, r²SCAN single point with density of states (8 atoms, 7×7×7 k-mesh, 12×12×12 k-mesh for the density of states, spin-polarised): 21 s on 16 vCPUs (AMD EPYC)."]}}